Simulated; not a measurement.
{"formula": "C13H11BF2N2O", "space_group": "P-1", "property": "band gap", "method": {"name": "HSE06, without phonons or spin–orbit coupling, but for the values that name the coupling", "program": "dft", "known_error": ""}, "notes": ["Coordinates of k are in the reciprocal axes of the conventional cell."], "values": {"band_gap_eV": 3.39, "gap_type": "indirect, but nearly direct", "valence_top_at": "zone-boundary point k = (0, 0.5, 0.5)", "conduction_bottom_at": "zone-boundary point k = (0.5, 0.5, 0)", "least_direct_gap_eV": 3.41, "least_direct_gap_at": "zone-boundary point k = (0, 0.5, 0.5)", "band_gap_with_spin_orbit_eV": 3.39}, "structure": {"cell": {"a": 8.6, "b": 8.523, "c": 9.126, "alpha": 64.11, "beta": 89.04, "gamma": 72.31}, "sites": [["C", "2i", 0.0425, 0.2646, 0.0526], ["C", "2i", 0.0963, 0.2912, 0.4354], ["C", "2i", 0.1544, 0.2757, 0.2908], ["C", "2i", 0.1523, 0.0789, 0.0717], ["C", "2i", 0.153, 0.9153, 0.2051], ["C", "2i", 0.182, 0.293, 0.5607], ["C", "2i", 0.2576, 0.7495, 0.2159], ["C", "2i", 0.3113, 0.2674, 0.2427], ["C", "2i", 0.3477, 0.2768, 0.5804], ["C", "2i", 0.3452, 0.9228, 0.9643], ["C", "2i", 0.357, 0.7524, 0.0934], ["C", "2i", 0.4476, 0.2593, 0.327], ["C", "2i", 0.4661, 0.2607, 0.4785], ["H", "2i", 0.0822, 0.7068, 0], ["H", "2i", 0.0748, 0.9185, 0.2987], ["H", "2i", 0.0903, 0.3698, 0.9653], ["H", "2i", 0.1125, 0.303, 0.6583], ["H", "2i", 0.2617, 0.6201, 0.3193], ["H", "2i", 0.3269, 0.2658, 0.125], ["H", "2i", 0.3868, 0.278, 0.6925], ["H", "2i", 0.4194, 0.9328, 0.8651], ["H", "2i", 0.4426, 0.6264, 0.0986], ["H", "2i", 0.4115, 0.7506, 0.4807], ["H", "2i", 0.442, 0.75, 0.7323], ["B", "2i", 0.1237, 0.7138, 0.7043], ["O", "2i", 0.0605, 0.6949, 0.5631], ["N", "2i", 0.0295, 0.2758, 0.2062], ["N", "2i", 0.2463, 0.0835, 0.9531], ["F", "2i", 0.1661, 0.8734, 0.6478], ["F", "2i", 0.2593, 0.5613, 0.7999]], "relaxed_in": "r²SCAN+rVV10", "starting_structure": "a measured one from the Crystallography Open Database"}, "ground_state": {"method": "r²SCAN+rVV10", "program": "dft", "energy_above_hull_meV_per_atom": 226, "band_gap_eV": 2.7, "magnetic_order": "none"}, "notes_on_the_results": {"notes": ["Spin–orbit coupling doesn't change the gap in r²SCAN on this structure, and so is taken not to change HSE06's.", "The remaining notes are on the crystal's structure and ground state.", "Its volume ends 7% smaller and its cell's b ends 6% shorter than in the measured structure from which it began. The calculation leaves out thermal and zero-point expansion."]}, "run_times": {"this_property": ["HSE06 single point with band energies (60 atoms, 3×3×3 k-mesh, bands at 9 k-points): 47 s on 32 vCPUs (AMD EPYC).", "r²SCAN single point, 2 runs (60 atoms): 8 s (3×3×3 k-mesh) and 23 s (80 k-points) on 16 vCPUs (AMD EPYC).", "r²SCAN single point with band energies, 2 runs (60 atoms, 3×3×3 k-mesh): 27 s (bands at 97 k-points) and 56 s (bands at 60 k-points) on 16 vCPUs.", "r²SCAN+SOC single point with band energies (60 atoms, 3×3×3 k-mesh, with a search for the band edges over many further k-points): 33 s on 16 vCPUs (AMD EPYC).", "Together these used 64 vCPU-minutes.", "Of these, the runs added for a study of the band edges with spin–orbit coupling (methods run: r²SCAN, r²SCAN+SOC) used 39 vCPU-minutes.", "A calculation may also rest on runs that weren't added for it."]}}